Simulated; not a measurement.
{"formula": "CdAsP", "space_group": "I2_12_12_1", "property": "point defect", "of": {"defect": "S on P's site"}, "method": {"name": "DD-RSH-CAM supercell at one k-point, with the atoms held where r²SCAN left them after a search in PBEsol, and corrected for its size", "program": "VASP 6.6.1, with our DFT code for the band gap and the permittivities, and pydefect 0.10.1 for the correction", "known_error": "Seventeen donors' levels were 0.19 eV from measured ones on average, but the six deeper than 0.1 eV were 0.4 off and the worst 1.7."}, "notes": ["Charges from +1 to −1 were calculated, in a supercell of 48 atoms whose images lie 11.2 Å apart. There, at one mean-value k-point, away from Γ, VASP relaxed eleven defect structures with PBEsol, and then, with r²SCAN, the best at each charge that the defect held. A relaxation stops, often at its first step in the second functional, once it is predicted to gain under 4 meV more in the first or 8 meV in the second, and that gain is counted. One that runs out of steps may have up to 50 meV left. The size correction (after Kumagai and Oba) uses a static permittivity of 13.0 to 17.0 by axis.", "Only the nearest neighbours are listed, so longer bonds may be left out.", "A shallow level's depth isn't the hybrid's own, since the model takes its mass and permittivity from the study in r²SCAN."], "structure": {"cell": {"a": 4.594, "b": 7.627, "c": 8.175}, "sites": [["Cd", "4a", 0.1351, 0, 0.25], ["As", "4b", 0.25, 0.5579, 0], ["P", "4c", 0, 0.25, 0.6711]], "relaxed_in": "r²SCAN", "starting_structure": "a calculated one from the Materials Project"}, "values": {"host_band_gap_eV": 1.16, "stable_charges": [1, 0], "transition_levels": [{"charges": "+1/0", "above_valence_band_eV": 1.14, "below_conduction_band_eV": 0.01, "kind": "shallow donor"}]}, "ground_state": {"method": "r²SCAN", "program": "our DFT code", "energy_above_hull_meV_per_atom": 30, "magnetic_order": "none"}, "notes_on_the_results": {"notes": ["VASP then ran DD-RSH-CAM on three of the defect's structures and on the perfect cell, with the atoms held. Those are the states that were stable in r²SCAN or might become so, and the hybrid hasn't tested any other charge. The valence-band top is the perfect cell's highest level, moved by r²SCAN's step from its k-point to the true top, and the gap of 1.2 eV is DD-RSH-CAM's by our DFT code. DD-RSH-CAM's share of exact exchange falls from 100% at short range to 9% at long range, which is the inverse of the crystal's electronic permittivity, and is half way between at 0.4 Å.", "As the Fermi level rises through the gap, the defect's charge goes from +1 to 0. (+1/0) is shallow: no deeper state of its electron was found, and a hydrogen-like model with a calculated band mass of 0.27 free-electron masses binds it by roughly 0.015 eV. No negative state was found to be stable in the gap.", "Counting from the valence-band top, the study from r²SCAN's energies, in HSE06's gap of 1.1 eV, has (+1/0) shallow, about 0.015 eV from the conduction-band bottom by a hydrogen-like model.", "At a charge of +1, it has 2 As at 2.32 Å and 1 Cd at 2.81 Å, where P had 2 As at 2.33 Å and 2 Cd at 2.62 Å (of which 1 Cd is now 2.83 Å away).", "The remaining notes are on the crystal's structure and ground state.", "At its size, the gap in r²SCAN is typically 20 to 40% too narrow, by our tests, and can be under half the real one."]}, "run_times": {"this_property": ["Our DFT code, r²SCAN DFPT permittivity and Born charges with their ground state (6 atoms, 160 k-points, 640-point k-mesh for the density and further k-points of its own for the field's response): 38 s on 16 vCPUs (AMD EPYC).", "Our DFT code, RPA@r²SCAN dielectric matrix at one q-point with its ground state (6 atoms, 3 k-points, 1,286 empty bands, 150 eV screening cutoff): 15 s on 16 vCPUs (Intel Xeon).", "Our DFT code, DD-RSH-CAM single point (6 atoms, 144 k-points): 1.7 min on 16 vCPUs (Intel Xeon).", "Our DFT code, DD-RSH-CAM's screened stand-in single point with band energies (6 atoms, 144 k-points, bands at 2 k-points): 2.4 min on 16 vCPUs (Intel Xeon).", "Our DFT code, r²SCAN single point (6 atoms, 75 k-points): 4 s on 4 vCPUs (AMD EPYC 9R45).", "Our DFT code, HSE06 single point with band energies (6 atoms, 144 k-points, bands at 2 k-points): 67 s on 16 vCPUs (Intel Xeon).", "Our DFT code, r²SCAN single point with band energies (6 atoms, 144 k-points, bands at 4 k-points): 5 s on 4 vCPUs (AMD EPYC).", "Our DFT code, r²SCAN DFPT Γ-point phonons, permittivity and Born charges with their ground state (6 atoms, 160 k-points, 640-point k-mesh for the density and further k-points of its own for the field's response): 50 s on 16 vCPUs (AMD EPYC).", "pydefect, finite-size charge corrections, 11 runs: 2 to 3 s each on 4 vCPUs (AMD EPYC), summing to 26 s.", "Its runs, timed or not, include those on the perfect crystal, and the semilocal search for the defect's structures."]}}